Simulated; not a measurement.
{"formula": "CaAg6F8", "space_group": "R-3", "property": "orbital make-up of the electronic states", "method": {"name": "r²SCAN, with Löwdin's projections of the states", "program": "our DFT code", "known_error": "In our tests on 61 crystals, our DFT code and VASP agreed within 0.05 eV on a centre and 1 point on a share nine times in ten, but another choice of orbitals often changes a share by 10 to 60% of itself, and typically moves a centre by 0.1 eV, or by 0.3 for an early metal's d and 0.7 for a metal's p."}, "notes": ["Our DFT code projects the states on free atoms' orbitals, made orthogonal by Löwdin's method, and our own script averages over energy, so counts and shares are approximate.", "A shell's centre is the mean energy of the middle 80% of its filled states, over all its element's atoms, and its marks are the means around their 10% and 90% points. Its count includes its share of the bonds, so a formally empty shell has one too.", "What a shell has below the lowest energy that is counted, as in the 2s bands of N, O and F, is left out, so its count can be short.", "Energies are from the valence-band top, and states are counted down to −12 eV. A shell may have gaps between its marks, so its centre is a mean and needn't be a level. Weight in a distant band can pull a mark far out, and the centre too.", "The shares of the highest filled and the lowest empty state are means over any states that are degenerate with them. Those within 0.3 eV can differ, since a flatter band nearby can outweigh that state.", "The empty d shell of Ca is projected on for the shares, and not for the counts.", "The d shell of Ca is wide enough to take in part of the neighbours' states, so its weight in the filled states can be too high.", "The remaining notes are on the crystal's structure and ground state.", "r²SCAN puts Cu's and Ag's filled d levels too high, so such a compound's gap is typically 1 to 2 eV too narrow, and can close."], "caution": "Some of these results are doubtful; see the notes after them.", "values": {"filled_shells": {"Ag 4d": {"electrons_per_atom": 9.9, "centre_eV": -1.24, "lower_mark_eV": -3.4, "upper_mark_eV": -0.3}, "F 2p": {"electrons_per_atom": 5.7, "centre_eV": -3.32, "lower_mark_eV": -4.6, "upper_mark_eV": -0.6}}, "shares_within_0.3_eV_of_the_valence_band_top_percent": {"Ag 4d": 73, "F 2p": 25, "the rest": 1}, "shares_within_0.3_eV_of_the_conduction_band_bottom_percent": {"Ag 4d": 12, "F 2p": 9, "the rest": 79}, "shares_of_the_highest_filled_state_percent": {"Ag 4d": 72, "F 2p": 27, "the rest": 1}, "shares_of_the_lowest_empty_state_percent": {"Ag 4d": 13, "F 2p": 6, "the rest": 81}}, "structure": {"cell": {"a": 9.761, "c": 7.941}, "sites": [["Ag", "18f", -0.006, 0.2221, 0.3642], ["Ca", "3a", 0, 0, 0], ["F", "6c", 0, 0, 0.3049], ["F", "18f", 0.0472, 0.8031, 0.1074]], "relaxed_in": "r²SCAN", "starting_structure": "a calculated one from the Alexandria database"}, "ground_state": {"method": "r²SCAN", "program": "our DFT code", "energy_above_hull_meV_per_atom": 63, "magnetic_order": "none"}, "notes_on_the_results": {"notes": ["The rest of the states lies in shells that aren't named, such as most elements' outer s, or in no orbital, as between the atoms. At the conduction-band bottom it is so large that the named shells are a poor description. Most metals' empty p shells aren't projected on, so their neighbours' counts and shares take in part of that weight."]}, "run_times": {"this_property": ["Our DFT code, r²SCAN single point with density of states, 2 runs (15 atoms, 5×5×5 k-mesh, 10×10×10 k-mesh for the density of states): 21 s each on 16 vCPUs (AMD EPYC).", "Of these, the runs added for the analysis of the shells (methods run: r²SCAN) used 5.6 vCPU-minutes.", "Of these, the runs added for the analysis of the band edges (methods run: r²SCAN) used 5.6 vCPU-minutes.", "A calculation may also rest on runs that weren't added for it."]}}